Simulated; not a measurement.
{"formula": "Sr3O(CO4)", "space_group": "I4/mcm", "property": "point defect", "of": {"defect": "Ba on Sr's site", "site": ["Sr", "4a", 0, 0, 0.25]}, "method": {"name": "DD-RSH-CAM supercell at one k-point, with the atoms held where r²SCAN left them after a search in PBEsol, and corrected for its size", "program": "VASP 6.6.1, with our DFT code for the band gap and the permittivities, and pydefect 0.10.1 for the correction"}, "notes": ["The remaining notes are on the crystal's structure and ground state.", "The gap in r²SCAN is typically 20 to 30% too narrow, by our tests."], "caution": "Some of these results are doubtful; see the notes after them.", "structure": {"cell": {"a": 6.816, "c": 10.023}, "sites": [["Sr", "4a", 0, 0, 0.25], ["Sr", "8h", 0.1814, 0.6814, 0], ["C", "4b", 0, 0.5, 0.25], ["O", "4c", 0, 0, 0], ["O", "16l", 0.1182, 0.6182, 0.3328]], "relaxed_in": "r²SCAN", "starting_structure": "a guess, made by putting other elements into a known structure and scaling its cell"}, "values": {"host_band_gap_eV": 8.37, "stable_charges": null, "transition_levels": [{"charges": "+2/0", "above_valence_band_eV": null, "below_conduction_band_eV": null}, {"charges": "0/-1", "above_valence_band_eV": 7.73, "below_conduction_band_eV": 0.64}, {"charges": "-1/-2", "above_valence_band_eV": 7.89, "below_conduction_band_eV": 0.48}]}, "ground_state": {"method": "r²SCAN", "program": "our DFT code", "energy_above_hull_meV_per_atom": 71, "magnetic_order": "none"}, "notes_on_the_results": {"notes": ["Charges from +2 to −4 were calculated, in a supercell of 72 atoms whose images lie 9.6 Å apart. There, at one mean-value k-point, away from Γ, VASP relaxed 29 defect structures with PBEsol, and then, with r²SCAN, the best at each charge that the defect held. A relaxation stops, often at its first step in the second functional, once it is predicted to gain under 4 meV more in the first or 8 meV in the second, and that gain is counted. One that runs out of steps may have up to 50 meV left. The size correction (after Kumagai and Oba) uses a static permittivity of 13.6 to 17.1 by axis. Of two sites it is on the one that is lowest at a charge of 0, by 0.34 eV in PBEsol. Its other charges were started only there, and on another site its levels may differ.", "VASP then ran DD-RSH-CAM on seven of the defect's structures and on the perfect cell, with the atoms held. Those are the states that were stable in r²SCAN or might become so, and the hybrid hasn't tested any other charge. The valence-band top is the perfect cell's highest level, moved by r²SCAN's step from its k-point to the true top, and the gap of 8.4 eV is DD-RSH-CAM's by our DFT code. DD-RSH-CAM's share of exact exchange falls from 100% at short range to 30% at long range, which is the inverse of the crystal's electronic permittivity, and is half way between at 0.3 Å.", "The study in r²SCAN has these doubts. A hole traps itself beside it by 0.70 eV, and in the perfect crystal by 0.57 eV, so the defect hardly binds it, and the energy and levels at a charge of +1 aren't counted. Whether a charge more positive than 0 is stable isn't known, since that turns on an energy that this method can't give. The hybrid ran only on its structures, so a level beside a charge of +1 isn't settled here either.", "As the Fermi level rises through the gap, the defect's charge seems to go from +2 to 0, then −1, then −2. (+2/0) isn't settled, and came out 1.76 eV above the valence-band top and 6.61 eV below the conduction-band bottom. It takes more than one electron at once (negative U), and there the charge +1 lies 0.49 eV higher. (0/−1) lies 7.73 eV above the valence-band top and 0.64 eV below the conduction-band bottom. (−1/−2) lies 7.89 eV above the valence-band top and 0.48 eV below the conduction-band bottom.", "Counting from the valence-band top, the study from r²SCAN's energies, in HSE06's gap of 6.6 eV, has (+2/+1) unsettled at 0.15 eV; (+1/0) at 0.70 eV; (0/−1) at 6.24 eV; (−1/−2) at 6.42 eV. That puts (+1/0) 5.88 eV, (0/−1) 0.34 eV and (−1/−2) 0.16 eV below HSE06's conduction-band bottom. That study's energy at a charge of +1 isn't plain r²SCAN's, whose self-interaction tends to spread a carrier. The trapped hole's energy is taken from its orbital, as calculated in the same structure without that carrier. Not all of that study's levels are settled.", "At a charge of 0, it has 10 O at 2.59 to 2.93 Å, where Sr had 10 O at 2.51 to 2.85 Å. At a charge of −1, with one unpaired electron and 44% of the atoms' spin on one Ba, it has 10 O at 2.64 to 3.07 Å, where Sr had 10 O at 2.51 to 2.85 Å. At a charge of −2, with two unpaired electrons and 43% of the atoms' spin on one Ba, it has 10 O at 2.67 to 3.17 Å, where Sr had 10 O at 2.51 to 2.85 Å. At a charge of +2, it has 9 O at 2.44 to 3.02 Å, where Sr had 10 O at 2.51 to 2.85 Å (of which 1 O is now 3.07 Å away), and one O atom has moved 1.4 Å off its site, and two O have formed a bond of 1.51 Å.", "At a charge of +2, DD-RSH-CAM leaves a force of 2.1 eV/Å, net of any in the perfect cell, on an atom, so that state might gain up to some tenths of an eV by relaxing. With self-interaction taken out, the study in r²SCAN traps a hole 0.70 eV from the valence-band top, at a charge of +1. Methods can differ by half an eV or more on such a carrier, even on one structure.", "Each charge's spin was chosen at a k-point that splits degenerate levels, and in PBEsol unless another came close there, so a higher one may be the true one. An electron that might trap itself beside it wasn't sought. This Ba has its usual valence at a charge of 0, so at −2 the last electrons may be trapped on the host's atoms beside it. This Ba has no valence electron left to give once the defect's charge is 0, so at +2 the further holes are on the host's atoms. Only the nearest neighbours are listed, so longer bonds may be left out.", "The charge −1 is stable by only 0.08 eV, which is within this method's error, so it may not be stable at all. In the study in r²SCAN, the last electron at a charge of −1 and −2 is bound hardly more deeply, if at all, than one that traps itself in the perfect crystal, which gains 0.38 eV with its self-interaction avoided. So it may belong or pass to the host, and those charges may not be stable. In our tests on nine oxides of Zn, Cd or main-group metals, DD-RSH-CAM's gap was always wider than the measured one, by 0.7 eV on average. So this gap may be too wide, and levels may lie nearer one edge or both than is given."], "on_the_method": {"known_error": "This sort of defect wasn't checked systematically, but donors' levels deeper than 0.1 eV were 0.4 eV from measured ones on average, and anion vacancies' 0.2 eV."}}, "run_times": {"this_property": ["Our DFT code, r²SCAN DFPT permittivity and Born charges with their ground state (18 atoms, 75 k-points, further k-points of its own for the field's response): 9 s on 16 vCPUs (Intel Xeon).", "Our DFT code, RPA@r²SCAN dielectric matrix at one q-point with its ground state (18 atoms, 4 k-points, 971 empty bands, 150 eV screening cutoff): 32 s on 16 vCPUs (Intel Xeon).", "Our DFT code, DD-RSH-CAM single point (18 atoms, 3×3×3 k-mesh): 23 s on 16 vCPUs (Intel Xeon).", "Our DFT code, DD-RSH-CAM's screened stand-in single point with band energies (18 atoms, 3×3×3 k-mesh, bands at 2 k-points): 47 s on 16 vCPUs (Intel Xeon).", "Our DFT code, r²SCAN single point (18 atoms, 75 k-points): 6 s on 4 vCPUs (Intel Xeon).", "Our DFT code, HSE06 single point with band energies (18 atoms, 3×3×3 k-mesh, bands at 2 k-points): 27 s on 16 vCPUs (AMD EPYC).", "Our DFT code, r²SCAN single point with band energies (18 atoms, 75 k-points, bands at 4 k-points): 13 s on 4 vCPUs (Intel Xeon).", "Our DFT code, r²SCAN DFPT Γ-point phonons, permittivity and Born charges with their ground state (18 atoms, 75 k-points, further k-points of its own for the field's response): 41 s on 16 vCPUs (Intel Xeon).", "pydefect, finite-size charge corrections, 44 runs: 2 to 8 s each on 4 vCPUs, summing to 2.3 min.", "Its runs, timed or not, include those on the perfect crystal, and the semilocal search for the defect's structures."]}}